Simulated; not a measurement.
{"formula": "ZnInGaO4", "space_group": "R3m", "property": "point defect", "of": {"defect": "Y on Ga's site"}, "method": {"name": "r²SCAN supercell at one k-point, searched from several starting structures in PBEsol, corrected for its size, and set against HSE06's band edges, with the energies of the states that are stable or nearly so from a larger supercell of 175 atoms", "program": "VASP 6.6.1, with our DFT code for the band edges and the permittivity, and pydefect 0.10.1 for the correction", "known_error": "This sort of defect wasn't checked systematically, but donors' levels deeper than 0.1 eV were 0.4 eV from measured ones on average, and anion vacancies' 0.6 eV; formation energies were 0.5 eV off for Schottky and Frenkel pairs, nearly all in halides, and a like calculation of neutral oxygen vacancies was 0.8 eV off; those tests had no larger supercell."}, "notes": ["Charges from +2 to −2 were calculated, in a supercell of 63 atoms whose images lie 9.9 Å apart. There, at one mean-value k-point, away from Γ, VASP relaxed 21 defect structures with PBEsol, and then, with r²SCAN, the best at each charge that the defect held. A relaxation stops, often at its first step in the second functional, once it is predicted to gain under 4 meV more in the first or 8 meV in the second, and that gain is counted. One that runs out of steps may have up to 50 meV left. The size correction (after Kumagai and Oba) uses a static permittivity of 9.4 to 13.0 by axis.", "O₂ is taken as no richer than at 1000 K and 1 bar, and all else is at 0 K.", "The remaining notes are on the crystal's structure and ground state.", "The gap of an oxide of Zn, Cd, In or tetravalent Sn in r²SCAN is often half the real one."], "caution": "Some of these results are doubtful; see the notes after them.", "structure": {"cell": {"a": 3.311, "c": 25.764}, "sites": [["Zn", "3a", 0, 0, 0], ["In", "3a", 0, 0, 0.2157], ["Ga", "3a", 0, 0, 0.4316], ["O", "3a", 0, 0, 0.0977], ["O", "3a", 0, 0, 0.3553], ["O", "3a", 0, 0, 0.5074], ["O", "3a", 0, 0, 0.9235]], "relaxed_in": "r²SCAN", "starting_structure": "a calculated one from the Materials Project"}, "values": {"host_band_gap_eV": 3.01, "stable_charges": [0], "transition_levels": [], "formation_energy_with_fermi_level_at_valence_band_top_eV": {"0": 1.2}, "formation_energy_with_fermi_level_in_mid_gap_eV": 1.2, "growth_for_these_energies": {"favours_the_defect": "most", "chemical_potentials_from_elements_at_0_K_eV": {"Y": -5.18, "Ga": -0.78}, "in_equilibrium_with": ["the phases into which the crystal would decompose, in its place", "solid In₂O₃ from the Materials Project", "solid ZnO from the Materials Project", "solid ZnGa₂O₄ from the Materials Project", "solid Y₃In₂Ga₃O₁₂ from the Materials Project"]}}, "ground_state": {"method": "r²SCAN", "program": "our DFT code", "energy_above_hull_meV_per_atom": 22, "magnetic_order": "none"}, "notes_on_the_results": {"notes": ["Aligned by the mean electrostatic potential, HSE06's valence-band top lies 0.96 eV below r²SCAN's, and its conduction-band bottom 0.29 eV above r²SCAN's, whose gap is 1.76 eV with the supercell's settings. Unless it is said below, a deep level stays put while those edges move, so its depth changes by that edge's shift.", "With r²SCAN, VASP also relaxed the states that are stable or nearly so in a larger supercell, of 175 atoms whose images lie 12.8 Å apart, and corrected them likewise. That changed their energies by −0.05 eV at +1 with the hole trapped and −0.13 eV at 0. The results include those changes, while the structures, the relaxation that follows a capture and any other state's energy are the first cell's. Counting from the valence-band top, the first cell alone gave (+1/0) at 0.33 eV. Not all of that is settled. A still larger cell might move the formation energy by up to as much again, either way.", "At a charge of 0, it has 5 O at 2.12 to 2.21 Å, where Ga had 5 O at 1.91 to 1.97 Å. At a charge of +1 the defect has the localised hole. 27% of its orbital is on one Zn, with 48% in all on four O nearby. The Zn's 4 bonds to O, of 1.95 to 2.00 Å, shorten by 0.01 Å.", "These energies put the crystal 22 meV per atom above its competing phases of other formulas, which is within the functional's error, so it is taken as level with them, which narrows the chemical potentials' range or fixes them.", "The following capture's numbers are only for information, and aren't settled, since the energy of one of its two charges isn't. At a charge of +1 the defect can capture an electron from the conduction-band bottom, which frees 2.75 eV. The atoms then move, by 2.2 amu^½ Å in mass-weighted distance, and give 0.69 eV to phonons, so the emission peaks at 2.06 eV. Of that relaxation, 0.28 eV is the correction for the cell's size, mostly for the ions' polarisation beyond it. The motion and its forces are only those within the cell. By the forces that set off that motion, the phonons' mean energy is 55 meV, and so the Huang–Rhys factor is 13. That makes the band 0.46 eV wide at half its height in the cold, and 0.52 eV at 300 K. The two states' parabolas cross 1.5 eV up, which is the classical barrier to capture without light. Any error in HSE06's gap passes into these energies.", "A hole traps itself beside it by 0.26 eV, and in the perfect crystal by perhaps 0.25 eV, so the defect hardly binds it, and the energy and levels at a charge of +1 aren't counted.", "These numbers aren't settled, and are only for information. With the Fermi level at the valence-band top, the formation energy came out at 2.18 eV at a charge of +2 and 0.94 eV at +1. A localised carrier's energy is from an orbital of the distorted cell without it, and moves with its band edge from r²SCAN to HSE06. Counted from the valence-band top, the runs put the level (+1/0) at 0.26 eV.", "In GaN, two holes that spread as far over their neighbours as this one still came out about 0.2 eV too deep in the larger supercell. An electron that might trap itself beside it wasn't sought. Only the nearest neighbours are listed, so longer bonds may be left out. HSE06 often makes so wide a gap too narrow, by a few tenths of an eV or, in the widest, by over 2 eV, so levels may lie further from one edge or both than is given, and one just inside the true gap may be missed. The edges' error also passes into the formation energies of charged states, and of those with a shallow or localised carrier.", "The functionals r²SCAN and HSE06 agree that this defect stays neutral, with no donor or acceptor level. Further charges may be stable in HSE06. The defect has no settled list of charges in DD-RSH-CAM. No level has a value in two of them. These results aren't independent: each hybrid starts from r²SCAN's structures and spins and tries no other charge, and r²SCAN takes HSE06's band edges.", "Across a series of dopants on Ga's site in this crystal, r²SCAN and HSE06 agree on the trend of the levels that both give as values. Among 9 dopants, 36 pairs of those levels have the same charges and lie at least 5% of the gap apart in some functional, and both put 36 of these pairs in the same order. That leaves out any level that one of them doesn't settle, on which they may agree less. On whether a dopant can turn positive, negative, both or neither anywhere in the gap, they agree for 14 of the 14 whose stable charges both give. DD-RSH-CAM has too few of those levels to be compared."]}, "run_times": {"this_property": ["Our DFT code, r²SCAN single point (7 atoms, 121 k-points): 4 s on 4 vCPUs (AMD EPYC).", "Our DFT code, HSE06 single point with band energies (7 atoms, 121 k-points, bands at 3 k-points): 31 s on 16 vCPUs (AMD EPYC).", "Our DFT code, r²SCAN single point with band energies (7 atoms, 432 k-points, bands at 4 k-points): 5 s on 4 vCPUs (AMD EPYC).", "Our DFT code, r²SCAN DFPT Γ-point phonons, permittivity and Born charges with their ground state (7 atoms, 256 k-points, further k-points of its own for the field's response): 15 s on 16 vCPUs (AMD EPYC).", "pydefect, finite-size charge corrections, 24 runs: 1 to 5 s each on 4 vCPUs (AMD EPYC), summing to 53 s.", "Its runs, timed or not, include those on the perfect crystal, and any on an element, but not those behind its hull of competing phases."]}}